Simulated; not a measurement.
{"series": "A molecule breaks one of a surface atom's bonds (the etchant: HF; the surface: α-cristobalite SiO₂(101) with 4.9 single silanols per nm²; the site: 1; the bond: to *S (a back bond); the atom's end groups: F; the atom's bonds to the solid: 3; the atom's replaced neighbours: 1 S)", "what_changes": "the proton's relay", "about": "These values are gathered from the members' own records, and the series may have further members that aren't given here. A pair of members is compared in the methods that have both. The methods disagree on it if two put it in opposite orders, each by more than any stated margin, and it's otherwise too close to tell if one is within that margin. Signs are counted likewise. A percentage is null where the mean size is within the margin. Agreement between methods doesn't show that they're right.", "quantities": [{"quantity": "the barrier from the lowest earlier minimum on the surface to the saddle, in eV", "methods_and_checks": ["Plane-wave PAW DFT on slabs in VASP 6.6.1, with no zero-point terms. A learned potential proposed the structures, r²SCAN+rVV10 converged them, and any other method is a single point on those. Where 17 saddles from the same search were set against experiments, mostly for small molecules on silicon and metals, r²SCAN+rVV10's energy from the gas was off by 0.38 eV on average (70% of their mean size), and too low in 16. Against seven measured activation energies of eliminations from silanes, halodisilanes and germanes in the gas, r²SCAN+rVV10 with zero-point terms was off by 0.18 eV on average (8%), and missed our mark on the changes between like reactions (0.28 eV off, or about 100% of their mean size). On those molecules ωB97M-V (7%) and CCSD(T) (5%) met our marks. The highest step of one atom's removal didn't predict the measured activation energies of eight whole etches of Si and SiO₂, and missed our mark. Three of those, all by halogens or their atoms, had a stage for which no path to a stable product was found, and the other five were off by 0.8 eV on average (about 80%). These checks, and any counts of repeated searches, are from calculations in our DFT code, another code. The quickest 26 of 28 steps that were searched afresh in both codes had the same sort of outcome, though in one a search found only a part of the path. Their r²SCAN+rVV10 barriers and other energies differed by a mean 0.018 eV (under 2%), and by at most 0.05 eV but for two reaction energies (0.13 and 0.28 eV), whose searches probably found different products. The other 2 weren't compared. RPBE has no dispersion term, so can put a state that dispersion binds, as it does a large adsorbed molecule, far too high. The methods' agreement is therefore also counted without it. A value “on a cluster” is a hybrid's on the slab, corrected to the named method on a cluster that is cut from it, and so isn't independent of that hybrid's."], "members": [{"member": "HF", "note": "Its own record lists a doubt.", "r²SCAN+rVV10": 1.49, "HSE06-D3(BJ)": 1.67, "rev-vdW-DF2": 1.48, "RPBE": 1.64}, {"member": "H₂O", "r²SCAN+rVV10": 0.9, "CCSD(T) on a cluster": 1.27, "HSE06-D3(BJ)": 1.1, "rev-vdW-DF2": 0.99, "RPBE": 1.31, "ωB97M-V on a cluster": 1.15}, {"member": "NH₃", "note": "In its adsorbed complex a proton is shared or has passed to a base.", "r²SCAN+rVV10": 1.12, "CCSD(T) on a cluster": 1.12, "HSE06-D3(BJ)": 1.17, "rev-vdW-DF2": 1.24, "RPBE": 1.36, "ωB97M-V on a cluster": 1.14}, {"member": "none", "note": "Its own record lists a doubt.", "r²SCAN+rVV10": 1.61, "CCSD(T) on a cluster": 1.94, "HSE06-D3(BJ)": 1.76, "rev-vdW-DF2": 1.56, "RPBE": 1.76, "ωB97M-V on a cluster": 1.81}], "agreement": {"margin": 0.03, "all methods but RPBE and CCSD(T) on a cluster and ωB97M-V on a cluster": {"on_each_member's_sign": {"agree": 4, "disagree": 0}, "on_each_pair's_order": {"agree": 6, "disagree": 0}}, "all methods": {"on_each_member's_sign": {"agree": 4, "disagree": 0}, "on_each_pair's_order": {"agree": 5, "disagree": 1}}, "HSE06-D3(BJ) against r²SCAN+rVV10": {"on_each_member's_sign": {"agree": 4, "disagree": 0}, "on_each_pair's_order": {"agree": 6, "disagree": 0}, "mean_difference": 0.145, "mean_absolute_difference_as_percent_of_the_mean_size": 11.3, "mean_absolute_difference_in_changes_between_members_as_percent_of_their_mean_size": 19.2}, "rev-vdW-DF2 against r²SCAN+rVV10": {"on_each_member's_sign": {"agree": 4, "disagree": 0}, "on_each_pair's_order": {"agree": 6, "disagree": 0}, "mean_difference": 0.0375, "mean_absolute_difference_as_percent_of_the_mean_size": 5.3, "mean_absolute_difference_in_changes_between_members_as_percent_of_their_mean_size": 24.4}, "RPBE against r²SCAN+rVV10": {"on_each_member's_sign": {"agree": 4, "disagree": 0}, "on_each_pair's_order": {"agree": 6, "disagree": 0}, "mean_difference": 0.237, "mean_absolute_difference_as_percent_of_the_mean_size": 18.6, "mean_absolute_difference_in_changes_between_members_as_percent_of_their_mean_size": 34.8}, "CCSD(T) on a cluster against r²SCAN+rVV10": {"on_each_member's_sign": {"agree": 3, "disagree": 0}, "on_each_pair's_order": {"agree": 2, "disagree": 1}, "mean_difference": 0.233, "mean_absolute_difference_as_percent_of_the_mean_size": 19.3, "mean_absolute_difference_in_changes_between_members_as_percent_of_their_mean_size": 52.1}, "ωB97M-V on a cluster against r²SCAN+rVV10": {"on_each_member's_sign": {"agree": 3, "disagree": 0}, "on_each_pair's_order": {"agree": 2, "disagree": 0, "too_close_to_tell": 1}, "mean_difference": 0.157, "mean_absolute_difference_as_percent_of_the_mean_size": 12.9, "mean_absolute_difference_in_changes_between_members_as_percent_of_their_mean_size": 32.4}}}, {"quantity": "the largest rise on the whole way from the reactants to the products, any desorption included, in eV", "methods_and_checks": ["Plane-wave PAW DFT on slabs in VASP 6.6.1, with no zero-point terms. A learned potential proposed the structures, r²SCAN+rVV10 converged them, and any other method is a single point on those. Where 17 saddles from the same search were set against experiments, mostly for small molecules on silicon and metals, r²SCAN+rVV10's energy from the gas was off by 0.38 eV on average (70% of their mean size), and too low in 16. Against seven measured activation energies of eliminations from silanes, halodisilanes and germanes in the gas, r²SCAN+rVV10 with zero-point terms was off by 0.18 eV on average (8%), and missed our mark on the changes between like reactions (0.28 eV off, or about 100% of their mean size). On those molecules ωB97M-V (7%) and CCSD(T) (5%) met our marks. The highest step of one atom's removal didn't predict the measured activation energies of eight whole etches of Si and SiO₂, and missed our mark. Three of those, all by halogens or their atoms, had a stage for which no path to a stable product was found, and the other five were off by 0.8 eV on average (about 80%). These checks, and any counts of repeated searches, are from calculations in our DFT code, another code. The quickest 26 of 28 steps that were searched afresh in both codes had the same sort of outcome, though in one a search found only a part of the path. Their r²SCAN+rVV10 barriers and other energies differed by a mean 0.018 eV (under 2%), and by at most 0.05 eV but for two reaction energies (0.13 and 0.28 eV), whose searches probably found different products. The other 2 weren't compared. RPBE has no dispersion term, so can put a state that dispersion binds, as it does a large adsorbed molecule, far too high. The methods' agreement is therefore also counted without it. A value “on a cluster” is a hybrid's on the slab, corrected to the named method on a cluster that is cut from it, and so isn't independent of that hybrid's."], "members": [{"member": "HF", "note": "Its own record lists a doubt.", "r²SCAN+rVV10": 1.49, "HSE06-D3(BJ)": 1.67, "rev-vdW-DF2": 1.48, "RPBE": 1.64}, {"member": "H₂O", "note": "It includes the relay's own desorption.", "r²SCAN+rVV10": 1.23, "CCSD(T) on a cluster": 1.27, "HSE06-D3(BJ)": 1.29, "rev-vdW-DF2": 1.35, "RPBE": 1.31, "ωB97M-V on a cluster": 1.17}, {"member": "NH₃", "note": "In its adsorbed complex a proton is shared or has passed to a base. It includes the relay's own desorption.", "r²SCAN+rVV10": 1.61, "CCSD(T) on a cluster": 1.33, "HSE06-D3(BJ)": 1.6, "rev-vdW-DF2": 1.74, "RPBE": 1.49, "ωB97M-V on a cluster": 1.43}, {"member": "none", "note": "Its own record lists a doubt.", "r²SCAN+rVV10": 1.61, "CCSD(T) on a cluster": 1.94, "HSE06-D3(BJ)": 1.76, "rev-vdW-DF2": 1.56, "RPBE": 1.76, "ωB97M-V on a cluster": 1.81}], "agreement": {"margin": 0.03, "all methods but RPBE and CCSD(T) on a cluster and ωB97M-V on a cluster": {"on_each_member's_sign": {"agree": 4, "disagree": 0}, "on_each_pair's_order": {"agree": 4, "disagree": 2}}, "all methods": {"on_each_member's_sign": {"agree": 4, "disagree": 0}, "on_each_pair's_order": {"agree": 4, "disagree": 2}}, "HSE06-D3(BJ) against r²SCAN+rVV10": {"on_each_member's_sign": {"agree": 4, "disagree": 0}, "on_each_pair's_order": {"agree": 4, "disagree": 1, "too_close_to_tell": 1}, "mean_difference": 0.095, "mean_absolute_difference_as_percent_of_the_mean_size": 6.7, "mean_absolute_difference_in_changes_between_members_as_percent_of_their_mean_size": 52.4}, "rev-vdW-DF2 against r²SCAN+rVV10": {"on_each_member's_sign": {"agree": 4, "disagree": 0}, "on_each_pair's_order": {"agree": 5, "disagree": 0, "too_close_to_tell": 1}, "mean_difference": 0.0475, "mean_absolute_difference_as_percent_of_the_mean_size": 5.2, "mean_absolute_difference_in_changes_between_members_as_percent_of_their_mean_size": 53.2}, "RPBE against r²SCAN+rVV10": {"on_each_member's_sign": {"agree": 4, "disagree": 0}, "on_each_pair's_order": {"agree": 4, "disagree": 1, "too_close_to_tell": 1}, "mean_difference": 0.065, "mean_absolute_difference_as_percent_of_the_mean_size": 8.4, "mean_absolute_difference_in_changes_between_members_as_percent_of_their_mean_size": 69.8}, "CCSD(T) on a cluster against r²SCAN+rVV10": {"on_each_member's_sign": {"agree": 3, "disagree": 0}, "on_each_pair's_order": {"agree": 2, "disagree": 0, "too_close_to_tell": 1}, "mean_difference": 0.03, "mean_absolute_difference_as_percent_of_the_mean_size": 14.6, "mean_absolute_difference_in_changes_between_members_as_percent_of_their_mean_size": 160.5}, "ωB97M-V on a cluster against r²SCAN+rVV10": {"on_each_member's_sign": {"agree": 3, "disagree": 0}, "on_each_pair's_order": {"agree": 2, "disagree": 0, "too_close_to_tell": 1}, "mean_difference": -0.0133, "mean_absolute_difference_as_percent_of_the_mean_size": 9.9, "mean_absolute_difference_in_changes_between_members_as_percent_of_their_mean_size": 100.0}}}, {"quantity": "the saddle's energy from the gas, in eV", "methods_and_checks": ["Plane-wave PAW DFT on slabs in VASP 6.6.1, with no zero-point terms. A learned potential proposed the structures, r²SCAN+rVV10 converged them, and any other method is a single point on those. Where 17 saddles from the same search were set against experiments, mostly for small molecules on silicon and metals, r²SCAN+rVV10's energy from the gas was off by 0.38 eV on average (70% of their mean size), and too low in 16. Against seven measured activation energies of eliminations from silanes, halodisilanes and germanes in the gas, r²SCAN+rVV10 with zero-point terms was off by 0.18 eV on average (8%), and missed our mark on the changes between like reactions (0.28 eV off, or about 100% of their mean size). On those molecules ωB97M-V (7%) and CCSD(T) (5%) met our marks. The highest step of one atom's removal didn't predict the measured activation energies of eight whole etches of Si and SiO₂, and missed our mark. Three of those, all by halogens or their atoms, had a stage for which no path to a stable product was found, and the other five were off by 0.8 eV on average (about 80%). These checks, and any counts of repeated searches, are from calculations in our DFT code, another code. The quickest 26 of 28 steps that were searched afresh in both codes had the same sort of outcome, though in one a search found only a part of the path. Their r²SCAN+rVV10 barriers and other energies differed by a mean 0.018 eV (under 2%), and by at most 0.05 eV but for two reaction energies (0.13 and 0.28 eV), whose searches probably found different products. The other 2 weren't compared. RPBE has no dispersion term, so can put a state that dispersion binds, as it does a large adsorbed molecule, far too high. The methods' agreement is therefore also counted without it. A value “on a cluster” is a hybrid's on the slab, corrected to the named method on a cluster that is cut from it, and so isn't independent of that hybrid's."], "members": [{"member": "HF", "note": "Its own record lists a doubt.", "r²SCAN+rVV10": 0.1, "CCSD(T) on a cluster": 0.7, "HSE06-D3(BJ)": 0.41, "rev-vdW-DF2": 0.21, "RPBE": 0.95, "ωB97M-V on a cluster": 0.49}, {"member": "H₂O", "r²SCAN+rVV10": -0.46, "CCSD(T) on a cluster": 0.05, "HSE06-D3(BJ)": -0.15, "rev-vdW-DF2": -0.26, "RPBE": 0.67, "ωB97M-V on a cluster": -0.1}, {"member": "NH₃", "note": "In its adsorbed complex a proton is shared or has passed to a base.", "r²SCAN+rVV10": -0.66, "CCSD(T) on a cluster": -0.33, "HSE06-D3(BJ)": -0.45, "rev-vdW-DF2": -0.43, "RPBE": 0.44, "ωB97M-V on a cluster": -0.42}, {"member": "none", "note": "Its own record lists a doubt.", "r²SCAN+rVV10": 0.87, "CCSD(T) on a cluster": 1.25, "HSE06-D3(BJ)": 1.07, "rev-vdW-DF2": 0.89, "RPBE": 1.33, "ωB97M-V on a cluster": 1.1}], "agreement": {"margin": 0.03, "all methods but CCSD(T) on a cluster and RPBE and ωB97M-V on a cluster": {"on_each_member's_sign": {"agree": 4, "disagree": 0}, "on_each_pair's_order": {"agree": 6, "disagree": 0}}, "all methods": {"on_each_member's_sign": {"agree": 2, "disagree": 2}, "on_each_pair's_order": {"agree": 6, "disagree": 0}}, "HSE06-D3(BJ) against r²SCAN+rVV10": {"on_each_member's_sign": {"agree": 4, "disagree": 0}, "on_each_pair's_order": {"agree": 6, "disagree": 0}, "mean_difference": 0.258, "mean_absolute_difference_as_percent_of_the_mean_size": 49.3, "mean_absolute_difference_in_changes_between_members_as_percent_of_their_mean_size": 8.3}, "rev-vdW-DF2 against r²SCAN+rVV10": {"on_each_member's_sign": {"agree": 4, "disagree": 0}, "on_each_pair's_order": {"agree": 6, "disagree": 0}, "mean_difference": 0.14, "mean_absolute_difference_as_percent_of_the_mean_size": 26.8, "mean_absolute_difference_in_changes_between_members_as_percent_of_their_mean_size": 14.0}, "CCSD(T) on a cluster against r²SCAN+rVV10": {"on_each_member's_sign": {"agree": 3, "disagree": 1}, "on_each_pair's_order": {"agree": 6, "disagree": 0}, "mean_difference": 0.455, "mean_absolute_difference_as_percent_of_the_mean_size": 87.1, "mean_absolute_difference_in_changes_between_members_as_percent_of_their_mean_size": 18.3}, "RPBE against r²SCAN+rVV10": {"on_each_member's_sign": {"agree": 2, "disagree": 2}, "on_each_pair's_order": {"agree": 6, "disagree": 0}, "mean_difference": 0.885, "mean_absolute_difference_as_percent_of_the_mean_size": 169.4, "mean_absolute_difference_in_changes_between_members_as_percent_of_their_mean_size": 43.9}, "ωB97M-V on a cluster against r²SCAN+rVV10": {"on_each_member's_sign": {"agree": 4, "disagree": 0}, "on_each_pair's_order": {"agree": 6, "disagree": 0}, "mean_difference": 0.305, "mean_absolute_difference_as_percent_of_the_mean_size": 58.4, "mean_absolute_difference_in_changes_between_members_as_percent_of_their_mean_size": 11.7}}}, {"quantity": "the adsorption energy, in eV", "methods_and_checks": ["Plane-wave PAW DFT on slabs in VASP 6.6.1, with no zero-point terms. A learned potential proposed the structures, r²SCAN+rVV10 converged them, and any other method is a single point on those. Where 17 saddles from the same search were set against experiments, mostly for small molecules on silicon and metals, r²SCAN+rVV10's energy from the gas was off by 0.38 eV on average (70% of their mean size), and too low in 16. Against seven measured activation energies of eliminations from silanes, halodisilanes and germanes in the gas, r²SCAN+rVV10 with zero-point terms was off by 0.18 eV on average (8%), and missed our mark on the changes between like reactions (0.28 eV off, or about 100% of their mean size). On those molecules ωB97M-V (7%) and CCSD(T) (5%) met our marks. The highest step of one atom's removal didn't predict the measured activation energies of eight whole etches of Si and SiO₂, and missed our mark. Three of those, all by halogens or their atoms, had a stage for which no path to a stable product was found, and the other five were off by 0.8 eV on average (about 80%). These checks, and any counts of repeated searches, are from calculations in our DFT code, another code. The quickest 26 of 28 steps that were searched afresh in both codes had the same sort of outcome, though in one a search found only a part of the path. Their r²SCAN+rVV10 barriers and other energies differed by a mean 0.018 eV (under 2%), and by at most 0.05 eV but for two reaction energies (0.13 and 0.28 eV), whose searches probably found different products. The other 2 weren't compared. RPBE has no dispersion term, so can put a state that dispersion binds, as it does a large adsorbed molecule, far too high. The methods' agreement is therefore also counted without it. A value “on a cluster” is a hybrid's on the slab, corrected to the named method on a cluster that is cut from it, and so isn't independent of that hybrid's."], "members": [{"member": "HF", "note": "Its own record lists a doubt.", "r²SCAN+rVV10": -1.39, "HSE06-D3(BJ)": -1.26, "rev-vdW-DF2": -1.27, "RPBE": -0.69}, {"member": "H₂O", "r²SCAN+rVV10": -1.36, "CCSD(T) on a cluster": -1.23, "HSE06-D3(BJ)": -1.25, "rev-vdW-DF2": -1.25, "RPBE": -0.64, "ωB97M-V on a cluster": -1.25}, {"member": "NH₃", "note": "In its adsorbed complex a proton is shared or has passed to a base.", "r²SCAN+rVV10": -1.78, "CCSD(T) on a cluster": -1.45, "HSE06-D3(BJ)": -1.62, "rev-vdW-DF2": -1.67, "RPBE": -0.92, "ωB97M-V on a cluster": -1.56}, {"member": "none", "note": "Its own record lists a doubt.", "r²SCAN+rVV10": -0.74, "CCSD(T) on a cluster": -0.69, "HSE06-D3(BJ)": -0.7, "rev-vdW-DF2": -0.67, "RPBE": -0.43, "ωB97M-V on a cluster": -0.7}], "agreement": {"margin": 0.03, "all methods but RPBE and CCSD(T) on a cluster and ωB97M-V on a cluster": {"on_each_member's_sign": {"agree": 4, "disagree": 0}, "on_each_pair's_order": {"agree": 5, "disagree": 0, "too_close_to_tell": 1}}, "all methods": {"on_each_member's_sign": {"agree": 4, "disagree": 0}, "on_each_pair's_order": {"agree": 5, "disagree": 0, "too_close_to_tell": 1}}, "HSE06-D3(BJ) against r²SCAN+rVV10": {"on_each_member's_sign": {"agree": 4, "disagree": 0}, "on_each_pair's_order": {"agree": 5, "disagree": 0, "too_close_to_tell": 1}, "mean_difference": 0.11, "mean_absolute_difference_as_percent_of_the_mean_size": 8.3, "mean_absolute_difference_in_changes_between_members_as_percent_of_their_mean_size": 12.1}, "rev-vdW-DF2 against r²SCAN+rVV10": {"on_each_member's_sign": {"agree": 4, "disagree": 0}, "on_each_pair's_order": {"agree": 5, "disagree": 0, "too_close_to_tell": 1}, "mean_difference": 0.103, "mean_absolute_difference_as_percent_of_the_mean_size": 7.8, "mean_absolute_difference_in_changes_between_members_as_percent_of_their_mean_size": 4.8}, "RPBE against r²SCAN+rVV10": {"on_each_member's_sign": {"agree": 4, "disagree": 0}, "on_each_pair's_order": {"agree": 5, "disagree": 0, "too_close_to_tell": 1}, "mean_difference": 0.647, "mean_absolute_difference_as_percent_of_the_mean_size": 49.1, "mean_absolute_difference_in_changes_between_members_as_percent_of_their_mean_size": 53.0}, "CCSD(T) on a cluster against r²SCAN+rVV10": {"on_each_member's_sign": {"agree": 3, "disagree": 0}, "on_each_pair's_order": {"agree": 3, "disagree": 0}, "mean_difference": 0.17, "mean_absolute_difference_as_percent_of_the_mean_size": 13.1, "mean_absolute_difference_in_changes_between_members_as_percent_of_their_mean_size": 26.9}, "ωB97M-V on a cluster against r²SCAN+rVV10": {"on_each_member's_sign": {"agree": 3, "disagree": 0}, "on_each_pair's_order": {"agree": 3, "disagree": 0}, "mean_difference": 0.123, "mean_absolute_difference_as_percent_of_the_mean_size": 9.5, "mean_absolute_difference_in_changes_between_members_as_percent_of_their_mean_size": 17.3}}}, {"quantity": "the reaction energy, in eV", "methods_and_checks": ["Plane-wave PAW DFT on slabs in VASP 6.6.1, with no zero-point terms. A learned potential proposed the structures, r²SCAN+rVV10 converged them, and any other method is a single point on those. Where 17 saddles from the same search were set against experiments, mostly for small molecules on silicon and metals, r²SCAN+rVV10's energy from the gas was off by 0.38 eV on average (70% of their mean size), and too low in 16. Against seven measured activation energies of eliminations from silanes, halodisilanes and germanes in the gas, r²SCAN+rVV10 with zero-point terms was off by 0.18 eV on average (8%), and missed our mark on the changes between like reactions (0.28 eV off, or about 100% of their mean size). On those molecules ωB97M-V (7%) and CCSD(T) (5%) met our marks. The highest step of one atom's removal didn't predict the measured activation energies of eight whole etches of Si and SiO₂, and missed our mark. Three of those, all by halogens or their atoms, had a stage for which no path to a stable product was found, and the other five were off by 0.8 eV on average (about 80%). These checks, and any counts of repeated searches, are from calculations in our DFT code, another code. The quickest 26 of 28 steps that were searched afresh in both codes had the same sort of outcome, though in one a search found only a part of the path. Their r²SCAN+rVV10 barriers and other energies differed by a mean 0.018 eV (under 2%), and by at most 0.05 eV but for two reaction energies (0.13 and 0.28 eV), whose searches probably found different products. The other 2 weren't compared. RPBE has no dispersion term, so can put a state that dispersion binds, as it does a large adsorbed molecule, far too high. The methods' agreement is therefore also counted without it. A value “on a cluster” is a hybrid's on the slab, corrected to the named method on a cluster that is cut from it, and so isn't independent of that hybrid's. A relay comes back unchanged, so it can't change this energy. Any differences here only show which forms of the surface and the product each case's search found."], "members": [{"member": "HF", "note": "Its own record lists a doubt.", "r²SCAN+rVV10": -0.2, "CCSD(T) on a cluster": -0.11, "HSE06-D3(BJ)": 0.0, "rev-vdW-DF2": 0.02, "RPBE": 0.62, "ωB97M-V on a cluster": -0.11}, {"member": "H₂O", "note": "It's to the lowest product found. The path's own is -0.14 eV in r²SCAN+rVV10.", "r²SCAN+rVV10": -0.22, "HSE06-D3(BJ)": -0.05, "rev-vdW-DF2": 0.02, "RPBE": 0.56}, {"member": "NH₃", "note": "In its adsorbed complex a proton is shared or has passed to a base. It's to the lowest product found. The path's own is -0.17 eV in r²SCAN+rVV10.", "r²SCAN+rVV10": -0.22, "HSE06-D3(BJ)": -0.05, "rev-vdW-DF2": 0.02, "RPBE": 0.56}, {"member": "none", "note": "Its own record lists a doubt.", "r²SCAN+rVV10": -0.2, "CCSD(T) on a cluster": -0.12, "HSE06-D3(BJ)": -0.01, "rev-vdW-DF2": 0.03, "RPBE": 0.61, "ωB97M-V on a cluster": -0.12}], "agreement": {"margin": 0.03, "all methods but CCSD(T) on a cluster and RPBE and ωB97M-V on a cluster": {"on_each_member's_sign": {"agree": 0, "disagree": 0, "too_close_to_tell": 4}, "on_each_pair's_order": {"agree": 0, "disagree": 0, "too_close_to_tell": 6}}, "all methods": {"on_each_member's_sign": {"agree": 0, "disagree": 4}, "on_each_pair's_order": {"agree": 0, "disagree": 0, "too_close_to_tell": 6}}, "HSE06-D3(BJ) against r²SCAN+rVV10": {"on_each_member's_sign": {"agree": 2, "disagree": 0, "too_close_to_tell": 2}, "on_each_pair's_order": {"agree": 0, "disagree": 0, "too_close_to_tell": 6}, "mean_difference": 0.182, "mean_absolute_difference_as_percent_of_the_mean_size": 86.9, "mean_absolute_difference_in_changes_between_members_as_percent_of_their_mean_size": null}, "rev-vdW-DF2 against r²SCAN+rVV10": {"on_each_member's_sign": {"agree": 0, "disagree": 0, "too_close_to_tell": 4}, "on_each_pair's_order": {"agree": 0, "disagree": 0, "too_close_to_tell": 6}, "mean_difference": 0.232, "mean_absolute_difference_as_percent_of_the_mean_size": 110.7, "mean_absolute_difference_in_changes_between_members_as_percent_of_their_mean_size": null}, "RPBE against r²SCAN+rVV10": {"on_each_member's_sign": {"agree": 0, "disagree": 4}, "on_each_pair's_order": {"agree": 0, "disagree": 0, "too_close_to_tell": 6}, "mean_difference": 0.798, "mean_absolute_difference_as_percent_of_the_mean_size": 379.8, "mean_absolute_difference_in_changes_between_members_as_percent_of_their_mean_size": null}, "CCSD(T) on a cluster against r²SCAN+rVV10": {"on_each_member's_sign": {"agree": 2, "disagree": 0}, "on_each_pair's_order": {"agree": 0, "disagree": 0, "too_close_to_tell": 1}, "mean_difference": 0.085, "mean_absolute_difference_as_percent_of_the_mean_size": 42.5, "mean_absolute_difference_in_changes_between_members_as_percent_of_their_mean_size": null}, "ωB97M-V on a cluster against r²SCAN+rVV10": {"on_each_member's_sign": {"agree": 2, "disagree": 0}, "on_each_pair's_order": {"agree": 0, "disagree": 0, "too_close_to_tell": 1}, "mean_difference": 0.085, "mean_absolute_difference_as_percent_of_the_mean_size": 42.5, "mean_absolute_difference_in_changes_between_members_as_percent_of_their_mean_size": null}}}]}